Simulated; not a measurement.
{"formula": "FeCoRuGa", "space_group": "F-43m", "property": "relaxed structure and formation energy", "method": {"name": "r²SCAN", "program": "dft", "known_error": "On magnetic metals in our tests, it missed measured formation enthalpies by 0.08 eV per atom and volumes by 2% on average. Its competing phases and elements may have used any of our builds. Put on one zero, their energies agreed within 0.13 meV per atom in nine of ten, but about one magnetic run in fifty ended in another state."}, "notes": ["A learned potential took the relaxation's first steps, and DFT finished it. No distortion of lower symmetry was looked for, except any that an order of spins or orbitals brings, so the crystal may be unstable against one.", "The hull is built from a list of measured and predicted phases of these elements, in the same method. Most of those were relaxed by a learned potential and then loosely by DFT, which in a few left the potential's cell as it was.", "In our tests the cohesive energies of 22 transition metals missed by 0.4 eV per atom on average, and a compound carries its elements' errors in proportion.", "The states at the Fermi level are averaged over about 0.1 eV.", "Our list of phases has no other structure of this formula, so none was compared.", "r²SCAN puts the magnetic metals Cr, Fe and Co too low in energy beside many of their compounds, so one that has been made can seem unstable, most of all where that element is among its competing phases. In our tests, the formation energies of CoSb, Co₂P, Zr₂Co, HfCo₂, FeGe, FeSi and Cr₃Si lay about 0.1 to 0.2 eV per atom above measured ones, but those of Pt's alloys with Cr or Fe (CrPt₃, FePt, FePt₃ and Fe₃Pt) lay about as far below.", "r²SCAN can give a metal moments that are too large, or that the real one lacks, and can choose the wrong order."], "values": {"formation_energy_eV_per_atom": -0.22, "energy_above_hull_meV_per_atom": 55, "cohesive_energy_eV_per_atom": 4.85, "band_gap_eV": 0.0, "states_at_fermi_level_per_eV_per_atom": 0.58, "unenhanced_sommerfeld_coefficient_mJ_per_K2_per_mol_of_atoms": 1.37, "density_g_per_cm3": 9.5, "volume_Å3_per_atom": 12.48, "magnetic_order": "ferromagnetic", "kind_of_order_is_decided_in_this_method": true, "net_moment_μB_per_formula_unit": 4.79, "dimensions_of_bonding": 3, "is_polar": false, "nearest_neighbours_Å": {"Co–Ga": 2.53, "Fe–Co": 2.53, "Fe–Ru": 2.53}, "neighbours": {"Fe": "4 Co at 2.53 Å, 4 Ru at 2.53 Å and 6 Ga at 2.92 Å", "Co": "4 Fe at 2.53 Å, 4 Ga at 2.53 Å and 6 Ru at 2.92 Å", "Ru": "4 Fe at 2.53 Å, 4 Ga at 2.53 Å and 6 Co at 2.92 Å", "Ga": "4 Co at 2.53 Å, 4 Ru at 2.53 Å and 6 Fe at 2.92 Å"}, "lowest_mixture_of_other_formulas": [{"formula": "FeCo", "space_group": "Pm-3m", "share_of_atoms": 0.5, "formation_energy_eV_per_atom": -0.219, "structure_is_from": "the Materials Project"}, {"formula": "RuGa2", "space_group": "Fddd", "share_of_atoms": 0.375, "formation_energy_eV_per_atom": -0.439, "structure_is_from": "the Materials Project"}, {"formula": "Ru", "share_of_atoms": 0.125}], "energy_above_that_mixture_meV_per_atom": 55}, "structure": {"cell": {"a": 5.845}, "sites": [["Fe", "4a", 0, 0, 0], ["Co", "4c", 0.25, 0.25, 0.25], ["Ru", "4d", 0.75, 0.75, 0.75], ["Ga", "4b", 0.5, 0.5, 0.5]], "relaxed_in": "r²SCAN", "before_relaxation": {"source": "a calculated one from the Open Quantum Materials Database", "space_group": "F-43m", "cell": {"a": 5.873}, "sites": [["Fe", "4a", 0, 0, 0], ["Co", "4c", 0.25, 0.25, 0.25], ["Ru", "4d", 0.75, 0.75, 0.75], ["Ga", "4b", 0.5, 0.5, 0.5]]}}, "notes_on_the_results": {"notes": ["The formation energy is relative to ferromagnetic bcc Fe, ferromagnetic fcc Co (lower in r²SCAN than its usual form), hcp Ru and α-Ga."]}, "run_times": {"relaxation_and_ground_state": ["The learned potential PET-OMat, first guess at the structure, which DFT may not use (4 atoms): 10 s on 4 vCPUs (AMD EPYC).", "r²SCAN single point, 14 runs: from 6 s (4 atoms, 6×6×6 k-mesh, spin-polarised) to 66 s (16 atoms, 216 k-points, spin-polarised, light settings) on 4 vCPUs, summing to 5.4 min.", "r²SCAN single point (16 atoms, 216 k-points, spin-polarised, light settings): 13 s on 16 vCPUs (AMD EPYC).", "r²SCAN relaxation (4 atoms, 9×9×9 k-mesh, spin-polarised, 4 steps): 10 s on 4 vCPUs (AMD EPYC).", "r²SCAN relaxation, 4 runs (spin-polarised): from 11 s (8 atoms, 392 k-points, 5 steps) to 31 s (16 atoms, 200 k-points, 5 steps) on 16 vCPUs (AMD EPYC), summing to 69 s.", "r²SCAN single point with band energies (4 atoms, 16×16×16 k-mesh, bands at 145 k-points, spin-polarised): 28 s on 4 vCPUs (AMD EPYC).", "Together these used 47 vCPU-minutes."]}}